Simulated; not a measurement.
{"formula": "NbVMn", "space_group": "Amm2", "property": "magnetic moments under pressure", "method": {"name": "r²SCAN, from cells of slightly less and more volume with the shape and atoms relaxed, at 0 K", "program": "dft", "known_error": "In our tests of r²SCAN on three strongly magnetic metals, the net moment's fall with pressure was within 12% of the measured one in two of them, but three times too small in YFe₂, and in 29 crystals whose d ln m/d ln V was 1 or more, another meta-GGA found no magnetic order in half, and typically differed by a factor of two in the rest."}, "notes": ["r²SCAN can give V, Cr or Mn moments that are too large, or that the real metal lacks, and may then make it far too soft. In one test, on ten metals in which a third or more of the atoms were of those elements and had at least 1 μB, three bulk moduli were 24 to 43% below the measured ones, and the rest within 18%.", "The remaining notes are on the crystal's structure and ground state.", "r²SCAN can give a metal moments that are too large, or that the real one lacks, and can choose the wrong order."], "caution": "The crystal's structure or ground state is in some doubt; see the notes after the results.", "structure": {"cell": {"a": 8.132, "b": 5.025, "c": 8.574}, "sites": [["Nb", "4c", 0.1888, 0, 0], ["Nb", "4c", 0.3105, 0, 0.3296], ["V", "2a", 0, 0, 0.4989], ["V", "2b", 0.5, 0, 0.8421], ["V", "4d", 0, 0.2475, 0.2516], ["Mn", "4c", 0.2565, 0, 0.6648], ["Mn", "4e", 0.5, 0.2458, 0.0818]], "relaxed_in": "r²SCAN", "starting_structure": "a guess, made by putting other elements into another crystal's structure, and relaxing or resizing it with learned potentials"}, "values": {"log_moment_slope_with_log_volume": 3.19, "hydrostatic_bulk_modulus_GPa": 151}, "ground_state": {"method": "r²SCAN", "program": "dft", "energy_above_hull_meV_per_atom": 82, "magnetic_order": "antiferromagnetic", "kind_of_order_is_decided_in_this_method": false}, "notes_on_the_results": {"notes": ["With 2% less and more volume (steps of 0.02 in ln V), and the shape and atoms relaxed, in the same magnetic order, the pressure changes by +3.19 and −2.86 GPa, which is a bulk modulus of 151 GPa. Each 1% of volume changes a by 0.36%, b by 0.32% and c by 0.32%.", "The integral of the spin density's size, which is 1.05 μB per atom, changes by −6.41% when squeezed and by +6.34% when stretched, so d ln m/d ln V is 3.19.", "The remaining notes are on the crystal's structure and ground state.", "Another structure of this formula, one built by analogy with a form of NbVCr, in space group Imma, lies 34 meV per atom below the crystal.", "The magnetic order is undecided, since the lowest states are too close to rank with confidence.", "Against the structure on which the magnetic orders were first compared, the lowest one's relaxation shifts atoms by up to 0.11 Å."]}, "run_times": {"this_property": ["r²SCAN relaxation in a fixed cell, 8 runs (24 atoms, 240 k-points, spin-polarised): from 2.8 min (2 steps) to 6.0 min (4 steps) on 16 vCPUs (Intel Xeon), summing to 30 min."]}}